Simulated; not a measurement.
{"film": "fluorosilicate glass (SiOF) with 7% F", "gas": "H₂", "bond": "Si–O", "reaction": "Si–O + H₂ → Si–H + H–O", "method": "Plane-wave PAW DFT in VASP 6.6.1, at Γ, in fixed periodic cells with one molecule and no spin. The learned potential PET-MAD, with D3(BJ), proposed paths from each bond's roomiest sides, chose the bonds that DFT repeats, and chose the optimiser's steps. r²SCAN+rVV10 converged every minimum and saddle on its own forces at 400 eV, and relaxed down both sides of each saddle. Vibrations, and the energies that an outcome or a doubt quotes, are also at those settings. The other energies are single points at those structures, at 600 eV and with harder PAW datasets for most non-metals, in r²SCAN+rVV10, r²SCAN, rev-vdW-DF2 and PBE0-D3(BJ), of which the last three may prefer other structures. The top and the products were also tried as a triplet and with opposed spins, in r²SCAN+rVV10.", "cells": "The film is modelled by 5 periodic cells, with no surface, which were chosen from 12 for a low energy and a wide gap. Each was built from chosen groups, with no dangling bond, by Wooten, Winer and Weaire's bond switching on our own rough springs, at a chosen 2.1 g/cm³, so its chemistry is assumed, and a deposited film has more defects. The learned potential PET-MAD-S 1.6 then relaxed each, with or without a brief anneal, and kept whichever of 50 or more local disturbances lowered it, and r²SCAN+rVV10 relaxed it to zero stress. This record uses 3 of them, with their atoms relaxed again in VASP.", "atoms_in_a_cell": {"Si": 36, "F": 8, "O": 68}, "check_against_measurements": "These reactions missed our check against the literature, which is thin, and covers only H₂O and H₂ at Si–O, Ge–O, Si–Si and Si–N. With zero-point energies, r²SCAN+rVV10's lowest energies of reaction were 0.5 to 1.6 eV under four measured enthalpies, in silica, a sodium silicate and amorphous silicon, with one sign right. That mean error of 1.1 eV, or 530% of their size, misses both our first mark of 35% and the looser 0.3 eV that replaced it. Looking afterwards, we found each measured value between our lowest and typical ones, so these quickly made cells' most strained bonds are probably weaker than those that such measurements see. Only two of three measured orders were right, as H₂ came out harder to free from silicon than from its nitride. Two barriers met their mark of 25% on average, which says little: H₂'s release from silicon was 36% too high, and SiO₂'s typical barrier for H₂O matched a value that a model only extrapolates from the growth of cracks.", "known_errors": "In 14 such reactions of small molecules, all four functionals put the top too low against CCSD(T), by 0.16 to 0.23 eV on average (12 to 18%). So their agreement doesn't bound the error, and a rate may be 10³ to 10⁴ times too high at 25 °C, though tunnelling would raise the true one. Their energies of reaction were 0.03 to 0.05 eV off (4 to 8%). At 26 bonds in films, none of them a sulphide or selenide, our second DFT code agreed in r²SCAN+rVV10 to about 0.01 eV (1 to 2%). So did a 2×2×2 mesh, but for In₂O₃ and silicon's Si–Si, where it was 0.05 to 0.08 eV higher (3 to 13%). The search can miss the molecule's lowest pose near a bond, which leaves a barrier too low. The rest is by the learned potential. In a cell twice as wide, tops moved by 0.05 eV on average (3%) and products by 0.08 eV (13%), mostly down. The choice of random bonds leaves a typical value unsure by about 0.2 eV (11% of a top, and 27% of an energy of reaction), and a lowest value depends on these cells' few most strained bonds. In eight cases of silicon's compounds with no metal, a search with twice the effort moved no lowest or median top or energy of reaction by over 0.07 eV (7% of their mean size).", "definitions": "The molecule H–Y splits across one of the film's bonds M–X, to give M–Y and X–H. Here M is Si, X is O, and Y is the molecule's other H. Energies over the free gas include the strain of making room in a cell of fixed volume, which a surface would spare, and which can outweigh the bonds' own energies in a dense film or for a large molecule. The molecule reacts alone, inside the film. A second molecule, a surface, a charge or a radical can lower the barrier greatly. Other reactions, as where H goes to an atom that isn't bonded to M, weren't searched, and may be easier or end lower. These products too may lie lower once they have moved further apart. The top is the path's highest saddle, and the barrier counts from the lowest minimum found before it, which is usually the intact molecule near the bond or bound to M. Its way through the film to that minimum isn't included, and may be the slower step. The potential also proposed other forms of the molecule and of the products near the path's two ends, and the ways between those and the path weren't followed. The energy of reaction is that of the products' lowest form found. Where the film relaxed lower once the gas was taken away, energies count from that. Rates are for one bond, by harmonic transition-state theory, with no tunnelling or back reaction. Only the molecule, M, X and X's own H vibrate, none more softly than 60 cm⁻¹. A prefactor goes with the barrier as given, and so holds the zero-point term. The rate at 1 bar is the rate once there times the chance that a molecule is there, in equilibrium with an ideal gas, and free energies have each gas at 1 bar. The film needn't last at these temperatures.", "search": "The cells have 408 such bonds. The potential searched 24 at random, and 24 more whose tops or products were their cell's lowest in a quicker look at the rest. At the random ones it found a saddle at 24. Those counts aren't DFT's.", "summary_eV": {"the lowest top over the free gas": {"r²SCAN+rVV10": 2.24, "r²SCAN": 2.31, "rev-vdW-DF2": 2.1, "PBE0-D3(BJ)": 2.18}, "the barrier at the bond with the lowest top": {"r²SCAN+rVV10": 2.26, "r²SCAN": 2.25, "rev-vdW-DF2": 2.08, "PBE0-D3(BJ)": 2.22}, "the lowest energy of reaction": {"r²SCAN+rVV10": 0.74, "r²SCAN": 0.83, "rev-vdW-DF2": 0.66, "PBE0-D3(BJ)": 0.68}, "a typical top over the free gas": {"r²SCAN+rVV10": 2.65, "r²SCAN": 2.74, "rev-vdW-DF2": 2.57, "PBE0-D3(BJ)": 2.6, "note": "It's over 3 bonds. A doubt at one of them: The path's stretches weren't all joined by saddles' own descents, so it may have a further hump."}, "a typical barrier": {"r²SCAN+rVV10": 2.77, "r²SCAN": 2.79, "rev-vdW-DF2": 2.72, "PBE0-D3(BJ)": 2.75, "note": "It's over 3 bonds. A doubt at one of them: The path's stretches weren't all joined by saddles' own descents, so it may have a further hump."}, "a typical energy of reaction": {"r²SCAN+rVV10": 1.21, "r²SCAN": 1.3, "rev-vdW-DF2": 1.14, "PBE0-D3(BJ)": 1.12, "note": "It's over 3 bonds."}}, "methods_agree_on": {"the sign of the lowest energy of reaction": true, "the sign of a typical energy of reaction": true, "the order of the bonds' tops": true, "the order of their energies of reaction": false}, "bonds": [{"cell": 1, "atoms_M_and_X": [15, 82], "chosen_for": "being typical", "outcome": "The path has one saddle. The barrier counts from another minimum of the molecule's, which lies 0.12 eV under the path's start. The products' lowest form is 0.25 eV under the path's own end.", "over_the_free_gas_and_the_bare_film_eV": {"before the top": {"r²SCAN+rVV10": -0.13, "r²SCAN": -0.05, "rev-vdW-DF2": -0.15, "PBE0-D3(BJ)": -0.15}, "top": {"r²SCAN+rVV10": 2.64, "r²SCAN": 2.73, "rev-vdW-DF2": 2.59, "PBE0-D3(BJ)": 2.59}, "products": {"r²SCAN+rVV10": 1.23, "r²SCAN": 1.33, "rev-vdW-DF2": 1.16, "PBE0-D3(BJ)": 1.16}}, "barrier_eV": {"r²SCAN+rVV10": 2.77, "r²SCAN": 2.78, "rev-vdW-DF2": 2.73, "PBE0-D3(BJ)": 2.74}, "r²SCAN+rVV10": {"zero-point_energies_to_add_eV": {"before the top": 0.03, "top": 0.13, "products": 0.26}, "top's_imaginary_wavenumber_with_the_rest_of_the_film_held_per_cm": 792, "bare_film": {"M's_neighbours_Å": "O 1.60, O 1.61, O 1.61, O 1.62", "X's_neighbours_Å": "Si 1.62, Si 1.62", "angles_at_X_from_M_degrees": [150], "distances_Å": {"M–X": 1.62}, "Bader_charges": {"M": 3.28, "X": -1.64}, "gap_at_Γ_eV": {"r²SCAN+rVV10": 6.45, "PBE0-D3(BJ)": 8.47}}, "before the top": {"distances_Å": {"M–X": 1.62, "M–Y": 4.25, "Y–H": 0.75, "X–H": 5.39}, "Bader_charges": {"M": 3.28, "X": -1.64, "Y": 0.03, "H": -0.03}, "Y's_neighbours_Å": "H 0.75", "gap_at_Γ_eV": {"r²SCAN+rVV10": 6.49, "PBE0-D3(BJ)": 8.51}}, "top": {"distances_Å": {"M–X": 1.92, "M–Y": 1.64, "Y–H": 1.15, "X–H": 1.11}, "Bader_charges": {"M": 3.22, "X": -1.52, "Y": -0.58, "H": 0.54}, "gap_at_Γ_eV": {"r²SCAN+rVV10": 5.65, "PBE0-D3(BJ)": 7.46}}, "products": {"distances_Å": {"M–X": 2.96, "M–Y": 1.45, "Y–H": 3.23, "X–H": 0.97}, "Bader_charges": {"M": 3.14, "X": -1.46, "Y": -0.66, "H": 0.66}, "Y's_neighbours_Å": "Si 1.45", "gap_at_Γ_eV": {"r²SCAN+rVV10": 6.26, "PBE0-D3(BJ)": 8.18}}, "atoms_about_M_at_the_top_Å": "Si(M) 0.00 0.00 0.00; O -0.60 -1.34 -0.69; O -0.65 1.42 -0.49; H(Y) 1.13 0.13 -1.18; O -0.70 -0.13 1.48; H(H) 1.84 0.13 -0.26; O(X) 1.73 0.02 0.84; Si 2.80 -0.98 1.62; O 1.30 2.97 -1.38; O 1.85 -2.63 -1.51; O 1.99 -1.85 2.70; O 3.45 -1.91 0.47; O 3.97 -0.12 2.30", "rates": {"25 °C": {"log10_prefactor_per_s": 8.6, "log10_rate_once_there_per_s": -38.2, "log10_rate_at_1_bar_per_s": -39.3, "its_range_over_the_methods": [-40.8, -38.4], "free_energy_of_reaction_eV": 1.8}, "400 °C": {"log10_prefactor_per_s": 8.7, "log10_rate_once_there_per_s": -12.0, "log10_rate_at_1_bar_per_s": -13.8, "its_range_over_the_methods": [-14.5, -13.4], "free_energy_of_reaction_eV": 2.28}, "900 °C": {"log10_prefactor_per_s": 8.6, "log10_rate_once_there_per_s": -3.3, "log10_rate_at_1_bar_per_s": -5.2, "its_range_over_the_methods": [-5.6, -4.9], "free_energy_of_reaction_eV": 2.91}}}}, {"cell": 1, "atoms_M_and_X": [27, 88], "chosen_for": "being typical", "outcome": "The path has one saddle.", "over_the_free_gas_and_the_bare_film_eV": {"before the top": {"r²SCAN+rVV10": -0.13, "r²SCAN": -0.05, "rev-vdW-DF2": -0.14, "PBE0-D3(BJ)": -0.15}, "top": {"r²SCAN+rVV10": 2.69, "r²SCAN": 2.79, "rev-vdW-DF2": 2.57, "PBE0-D3(BJ)": 2.64}, "products": {"r²SCAN+rVV10": 1.24, "r²SCAN": 1.33, "rev-vdW-DF2": 1.1, "PBE0-D3(BJ)": 1.15}}, "barrier_eV": {"r²SCAN+rVV10": 2.82, "r²SCAN": 2.84, "rev-vdW-DF2": 2.71, "PBE0-D3(BJ)": 2.79}, "r²SCAN+rVV10": {"zero-point_energies_to_add_eV": {"before the top": 0.02, "top": 0.13, "products": 0.25}, "top's_imaginary_wavenumber_with_the_rest_of_the_film_held_per_cm": 898, "bare_film": {"M's_neighbours_Å": "O 1.61, O 1.61, O 1.62, O 1.62", "X's_neighbours_Å": "Si 1.62, Si 1.62", "angles_at_X_from_M_degrees": [128], "distances_Å": {"M–X": 1.62}, "Bader_charges": {"M": 3.27, "X": -1.63}, "gap_at_Γ_eV": {"r²SCAN+rVV10": 6.45, "PBE0-D3(BJ)": 8.47}}, "before the top": {"distances_Å": {"M–X": 1.62, "M–Y": 4.31, "Y–H": 0.75, "X–H": 3.32}, "Bader_charges": {"M": 3.27, "X": -1.63, "Y": -0.04, "H": 0.04}, "Y's_neighbours_Å": "H 0.75", "gap_at_Γ_eV": {"r²SCAN+rVV10": 6.49, "PBE0-D3(BJ)": 8.52}}, "top": {"distances_Å": {"M–X": 1.81, "M–Y": 1.67, "Y–H": 1.24, "X–H": 1.08}, "Bader_charges": {"M": 3.21, "X": -1.55, "Y": -0.62, "H": 0.6}, "gap_at_Γ_eV": {"r²SCAN+rVV10": 5.26, "PBE0-D3(BJ)": 7.04}}, "products": {"distances_Å": {"M–X": 3.66, "M–Y": 1.44, "Y–H": 2.87, "X–H": 0.97}, "Bader_charges": {"M": 3.12, "X": -1.48, "Y": -0.65, "H": 0.68}, "Y's_neighbours_Å": "Si 1.44", "gap_at_Γ_eV": {"r²SCAN+rVV10": 6.15, "PBE0-D3(BJ)": 8.1}}, "atoms_about_M_at_the_top_Å": "Si(M) 0.00 0.00 0.00; O 0.34 -0.08 1.60; O 1.13 -0.61 -1.02; H(Y) 0.75 1.50 -0.05; O -1.16 -1.22 -0.03; O(X) -1.17 1.16 -0.74; H(H) -0.32 1.80 -0.60; Si -0.31 0.73 2.81; Si 2.69 -0.92 -0.73; Si -2.23 0.93 -2.02; O -1.38 1.79 2.20; O -1.49 -0.08 -3.03; O 3.45 0.38 -0.14; O 2.77 1.77 1.94; O -3.57 0.33 -1.45; O -2.52 2.39 -2.63", "rates": {"25 °C": {"log10_prefactor_per_s": 8.7, "log10_rate_once_there_per_s": -38.9, "log10_rate_at_1_bar_per_s": -40.0, "its_range_over_the_methods": [-41.7, -38.0], "free_energy_of_reaction_eV": 1.78}, "400 °C": {"log10_prefactor_per_s": 8.7, "log10_rate_once_there_per_s": -12.3, "log10_rate_at_1_bar_per_s": -14.1, "its_range_over_the_methods": [-14.8, -13.2], "free_energy_of_reaction_eV": 2.24}, "900 °C": {"log10_prefactor_per_s": 8.6, "log10_rate_once_there_per_s": -3.5, "log10_rate_at_1_bar_per_s": -5.3, "its_range_over_the_methods": [-5.7, -4.8], "free_energy_of_reaction_eV": 2.86}}}, "doubts": ["Some of these results are doubtful; see the notes after them."], "notes_on_the_results": {"doubts": ["The path's stretches weren't all joined by saddles' own descents, so it may have a further hump."]}}, {"cell": 1, "atoms_M_and_X": [30, 66], "chosen_for": "being typical", "outcome": "The path has one saddle.", "over_the_free_gas_and_the_bare_film_eV": {"before the top": {"r²SCAN+rVV10": -0.13, "r²SCAN": -0.05, "rev-vdW-DF2": -0.15, "PBE0-D3(BJ)": -0.15}, "top": {"r²SCAN+rVV10": 2.61, "r²SCAN": 2.7, "rev-vdW-DF2": 2.56, "PBE0-D3(BJ)": 2.57}, "products": {"r²SCAN+rVV10": 1.16, "r²SCAN": 1.25, "rev-vdW-DF2": 1.17, "PBE0-D3(BJ)": 1.06}}, "barrier_eV": {"r²SCAN+rVV10": 2.74, "r²SCAN": 2.75, "rev-vdW-DF2": 2.71, "PBE0-D3(BJ)": 2.72}, "r²SCAN+rVV10": {"zero-point_energies_to_add_eV": {"before the top": 0.02, "top": 0.13, "products": 0.24}, "top's_imaginary_wavenumber_with_the_rest_of_the_film_held_per_cm": 1023, "bare_film": {"M's_neighbours_Å": "O 1.61, O 1.61, O 1.61, O 1.62", "X's_neighbours_Å": "Si 1.62, Si 1.62", "angles_at_X_from_M_degrees": [142], "distances_Å": {"M–X": 1.62}, "Bader_charges": {"M": 3.28, "X": -1.63}, "gap_at_Γ_eV": {"r²SCAN+rVV10": 6.45, "PBE0-D3(BJ)": 8.47}}, "before the top": {"distances_Å": {"M–X": 1.62, "M–Y": 5.98, "Y–H": 0.75, "X–H": 6.48}, "Bader_charges": {"M": 3.28, "X": -1.63, "Y": -0.02, "H": 0.03}, "Y's_neighbours_Å": "H 0.75", "gap_at_Γ_eV": {"r²SCAN+rVV10": 6.48, "PBE0-D3(BJ)": 8.51}}, "top": {"distances_Å": {"M–X": 1.84, "M–Y": 1.64, "Y–H": 1.16, "X–H": 1.11}, "Bader_charges": {"M": 3.22, "X": -1.54, "Y": -0.59, "H": 0.56}, "gap_at_Γ_eV": {"r²SCAN+rVV10": 5.68, "PBE0-D3(BJ)": 7.5}}, "products": {"distances_Å": {"M–X": 3.23, "M–Y": 1.45, "Y–H": 3.17, "X–H": 0.97}, "Bader_charges": {"M": 3.12, "X": -1.49, "Y": -0.65, "H": 0.68}, "Y's_neighbours_Å": "Si 1.45", "gap_at_Γ_eV": {"r²SCAN+rVV10": 6.39, "PBE0-D3(BJ)": 8.3}}, "atoms_about_M_at_the_top_Å": "Si(M) 0.00 0.00 0.00; O 0.67 0.28 1.45; H(Y) 1.37 0.51 -0.73; O 0.22 -1.48 -0.68; O -1.58 -0.19 0.42; O(X) -0.39 1.59 -0.84; H(H) 0.69 1.41 -1.03; Si -1.57 2.56 -1.48; O 1.56 -1.34 -3.00; O -3.00 1.96 -1.12; F 2.67 1.00 -2.75; O 0.36 0.79 -3.88; O -1.32 2.64 -3.08; O -1.49 3.99 -0.78", "rates": {"25 °C": {"log10_prefactor_per_s": 8.5, "log10_rate_once_there_per_s": -37.8, "log10_rate_at_1_bar_per_s": -38.8, "its_range_over_the_methods": [-40.3, -37.9], "free_energy_of_reaction_eV": 1.7}, "400 °C": {"log10_prefactor_per_s": 8.6, "log10_rate_once_there_per_s": -11.9, "log10_rate_at_1_bar_per_s": -13.5, "its_range_over_the_methods": [-14.2, -13.1], "free_energy_of_reaction_eV": 2.16}, "900 °C": {"log10_prefactor_per_s": 8.5, "log10_rate_once_there_per_s": -3.3, "log10_rate_at_1_bar_per_s": -5.0, "its_range_over_the_methods": [-5.4, -4.7], "free_energy_of_reaction_eV": 2.77}}}}, {"cell": 3, "atoms_M_and_X": [15, 84], "chosen_for": "a low top", "outcome": "The path has one saddle.", "over_the_free_gas_and_the_bare_film_eV": {"before the top": {"r²SCAN+rVV10": -0.11, "r²SCAN": -0.03, "rev-vdW-DF2": -0.13, "PBE0-D3(BJ)": -0.13}, "top": {"r²SCAN+rVV10": 2.31, "r²SCAN": 2.41, "rev-vdW-DF2": 2.25, "PBE0-D3(BJ)": 2.32}, "products": {"r²SCAN+rVV10": 0.78, "r²SCAN": 0.88, "rev-vdW-DF2": 0.75, "PBE0-D3(BJ)": 0.75}}, "barrier_eV": {"r²SCAN+rVV10": 2.41, "r²SCAN": 2.44, "rev-vdW-DF2": 2.37, "PBE0-D3(BJ)": 2.45}, "r²SCAN+rVV10": {"zero-point_energies_to_add_eV": {"before the top": 0.03, "top": 0.12, "products": 0.24}, "top's_imaginary_wavenumber_with_the_rest_of_the_film_held_per_cm": 1100, "bare_film": {"M's_neighbours_Å": "F 1.59, O 1.60, O 1.60, O 1.62", "X's_neighbours_Å": "Si 1.61, Si 1.62", "angles_at_X_from_M_degrees": [135], "distances_Å": {"M–X": 1.62}, "Bader_charges": {"M": 3.28, "X": -1.63}, "gap_at_Γ_eV": {"r²SCAN+rVV10": 6.39, "PBE0-D3(BJ)": 8.41}}, "before the top": {"distances_Å": {"M–X": 1.62, "M–Y": 4.44, "Y–H": 0.75, "X–H": 4.44}, "Bader_charges": {"M": 3.27, "X": -1.63, "Y": 0.01, "H": 0.0}, "Y's_neighbours_Å": "H 0.75", "gap_at_Γ_eV": {"r²SCAN+rVV10": 6.42, "PBE0-D3(BJ)": 8.45}}, "top": {"distances_Å": {"M–X": 1.92, "M–Y": 1.64, "Y–H": 0.99, "X–H": 1.26}, "Bader_charges": {"M": 3.22, "X": -1.53, "Y": -0.49, "H": 0.45}, "gap_at_Γ_eV": {"r²SCAN+rVV10": 6.29, "PBE0-D3(BJ)": 8.23}}, "products": {"distances_Å": {"M–X": 2.74, "M–Y": 1.46, "Y–H": 3.23, "X–H": 0.97}, "Bader_charges": {"M": 3.12, "X": -1.46, "Y": -0.63, "H": 0.66}, "Y's_neighbours_Å": "Si 1.46", "gap_at_Γ_eV": {"r²SCAN+rVV10": 6.4, "PBE0-D3(BJ)": 8.42}}, "atoms_about_M_at_the_top_Å": "Si(M) 0.00 0.00 0.00; F 0.26 1.40 0.73; O 1.03 -1.20 0.27; O -1.32 -0.45 0.85; H(Y) -0.88 -0.27 -1.36; H(H) -0.09 0.17 -1.76; O(X) 1.04 0.65 -1.47; Si 2.56 -1.54 -0.12; Si 1.69 2.12 -1.65; O 3.50 -0.23 -0.14; F 2.46 2.54 -0.33; O 0.50 3.19 -1.94; O -1.40 1.74 -3.09; F -2.57 -1.22 -2.75; O 2.77 2.16 -2.85", "rates": {"25 °C": {"log10_prefactor_per_s": 8.9, "log10_rate_once_there_per_s": -32.0, "log10_rate_at_1_bar_per_s": -33.4, "its_range_over_the_methods": [-35.1, -32.4], "free_energy_of_reaction_eV": 1.32}, "400 °C": {"log10_prefactor_per_s": 8.9, "log10_rate_once_there_per_s": -9.2, "log10_rate_at_1_bar_per_s": -11.1, "its_range_over_the_methods": [-11.9, -10.7], "free_energy_of_reaction_eV": 1.78}, "900 °C": {"log10_prefactor_per_s": 8.8, "log10_rate_once_there_per_s": -1.6, "log10_rate_at_1_bar_per_s": -3.6, "its_range_over_the_methods": [-4.0, -3.3], "free_energy_of_reaction_eV": 2.38}}}}, {"cell": 3, "atoms_M_and_X": [32, 71], "chosen_for": "a low top", "outcome": "The path has one saddle.", "over_the_free_gas_and_the_bare_film_eV": {"before the top": {"r²SCAN+rVV10": -0.06, "r²SCAN": 0.02, "rev-vdW-DF2": -0.07, "PBE0-D3(BJ)": -0.09}, "top": {"r²SCAN+rVV10": 2.26, "r²SCAN": 2.35, "rev-vdW-DF2": 2.22, "PBE0-D3(BJ)": 2.22}, "products": {"r²SCAN+rVV10": 1.13, "r²SCAN": 1.24, "rev-vdW-DF2": 1.09, "PBE0-D3(BJ)": 1.08}}, "barrier_eV": {"r²SCAN+rVV10": 2.32, "r²SCAN": 2.33, "rev-vdW-DF2": 2.29, "PBE0-D3(BJ)": 2.31}, "r²SCAN+rVV10": {"zero-point_energies_to_add_eV": {"before the top": 0.05, "top": 0.12, "products": 0.24}, "top's_imaginary_wavenumber_with_the_rest_of_the_film_held_per_cm": 1168, "bare_film": {"M's_neighbours_Å": "F 1.59, O 1.61, O 1.62, O 1.62", "X's_neighbours_Å": "Si 1.62, Si 1.64", "angles_at_X_from_M_degrees": [122], "distances_Å": {"M–X": 1.62}, "Bader_charges": {"M": 3.27, "X": -1.62}, "gap_at_Γ_eV": {"r²SCAN+rVV10": 6.39, "PBE0-D3(BJ)": 8.41}}, "before the top": {"distances_Å": {"M–X": 1.62, "M–Y": 3.81, "Y–H": 0.74, "X–H": 3.55}, "Bader_charges": {"M": 3.27, "X": -1.62, "Y": 0.01, "H": 0.0}, "Y's_neighbours_Å": "H 0.74", "gap_at_Γ_eV": {"r²SCAN+rVV10": 6.43, "PBE0-D3(BJ)": 8.45}}, "top": {"distances_Å": {"M–X": 1.79, "M–Y": 1.66, "Y–H": 1.12, "X–H": 1.14}, "Bader_charges": {"M": 3.22, "X": -1.54, "Y": -0.57, "H": 0.54}, "gap_at_Γ_eV": {"r²SCAN+rVV10": 6.08, "PBE0-D3(BJ)": 7.91}}, "products": {"distances_Å": {"M–X": 2.61, "M–Y": 1.46, "Y–H": 2.75, "X–H": 0.97}, "Bader_charges": {"M": 3.12, "X": -1.46, "Y": -0.64, "H": 0.66}, "Y's_neighbours_Å": "Si 1.46", "gap_at_Γ_eV": {"r²SCAN+rVV10": 6.41, "PBE0-D3(BJ)": 8.42}}, "atoms_about_M_at_the_top_Å": "Si(M) 0.00 0.00 0.00; F 0.86 0.49 1.29; O -0.97 1.27 -0.35; O -0.91 -1.14 0.74; H(Y) -0.24 -0.88 -1.39; O(X) 1.47 0.20 -1.00; H(H) 0.75 -0.41 -1.63; Si -2.58 1.21 -0.44; Si 2.50 1.50 -1.10; O 1.78 2.74 -0.41; O -3.07 -0.04 -1.34; O -1.69 0.64 -3.47; O 3.84 1.13 -0.31; O 2.76 1.71 -2.68; O -2.29 -1.92 -3.06", "rates": {"25 °C": {"log10_prefactor_per_s": 10.2, "log10_rate_once_there_per_s": -29.0, "log10_rate_at_1_bar_per_s": -32.6, "its_range_over_the_methods": [-34.2, -31.9], "free_energy_of_reaction_eV": 1.66}, "400 °C": {"log10_prefactor_per_s": 10.1, "log10_rate_once_there_per_s": -7.2, "log10_rate_at_1_bar_per_s": -10.8, "its_range_over_the_methods": [-11.5, -10.5], "free_energy_of_reaction_eV": 2.12}, "900 °C": {"log10_prefactor_per_s": 10.0, "log10_rate_once_there_per_s": 0.0, "log10_rate_at_1_bar_per_s": -3.4, "its_range_over_the_methods": [-3.8, -3.2], "free_energy_of_reaction_eV": 2.73}}}}, {"cell": 3, "atoms_M_and_X": [36, 62], "chosen_for": "low products", "outcome": "The path has one saddle.", "over_the_free_gas_and_the_bare_film_eV": {"before the top": {"r²SCAN+rVV10": -0.03, "r²SCAN": 0.07, "rev-vdW-DF2": 0.02, "PBE0-D3(BJ)": -0.04}, "top": {"r²SCAN+rVV10": 2.24, "r²SCAN": 2.31, "rev-vdW-DF2": 2.1, "PBE0-D3(BJ)": 2.18}, "products": {"r²SCAN+rVV10": 0.74, "r²SCAN": 0.83, "rev-vdW-DF2": 0.66, "PBE0-D3(BJ)": 0.68}}, "barrier_eV": {"r²SCAN+rVV10": 2.26, "r²SCAN": 2.25, "rev-vdW-DF2": 2.08, "PBE0-D3(BJ)": 2.22}, "r²SCAN+rVV10": {"zero-point_energies_to_add_eV": {"before the top": 0.08, "top": 0.11, "products": 0.25}, "top's_imaginary_wavenumber_with_the_rest_of_the_film_held_per_cm": 1058, "bare_film": {"M's_neighbours_Å": "O 1.62, O 1.63, O 1.63, O 1.63", "X's_neighbours_Å": "Si 1.63, Si 1.64", "angles_at_X_from_M_degrees": [123], "distances_Å": {"M–X": 1.63}, "Bader_charges": {"M": 3.26, "X": -1.63}, "gap_at_Γ_eV": {"r²SCAN+rVV10": 6.39, "PBE0-D3(BJ)": 8.41}}, "before the top": {"distances_Å": {"M–X": 1.63, "M–Y": 3.07, "Y–H": 0.74, "X–H": 2.84}, "Bader_charges": {"M": 3.26, "X": -1.63, "Y": 0.0, "H": 0.01}, "Y's_neighbours_Å": "H 0.74", "gap_at_Γ_eV": {"r²SCAN+rVV10": 6.44, "PBE0-D3(BJ)": 8.46}}, "top": {"distances_Å": {"M–X": 1.95, "M–Y": 1.66, "Y–H": 0.99, "X–H": 1.24}, "Bader_charges": {"M": 3.21, "X": -1.53, "Y": -0.5, "H": 0.45}, "gap_at_Γ_eV": {"r²SCAN+rVV10": 6.36, "PBE0-D3(BJ)": 8.26}}, "products": {"distances_Å": {"M–X": 3.17, "M–Y": 1.46, "Y–H": 3.05, "X–H": 0.97}, "Bader_charges": {"M": 3.12, "X": -1.48, "Y": -0.64, "H": 0.66}, "Y's_neighbours_Å": "Si 1.46", "gap_at_Γ_eV": {"r²SCAN+rVV10": 6.28, "PBE0-D3(BJ)": 8.25}}, "atoms_about_M_at_the_top_Å": "Si(M) 0.00 0.00 0.00; O -0.02 1.31 -0.97; O 0.81 -1.25 -0.67; O 1.05 0.34 1.23; H(Y) -1.11 0.19 1.22; H(H) -1.69 -0.23 0.53; O(X) -1.70 -0.73 -0.60; Si -2.63 -0.41 -1.93; O -0.65 -2.73 1.80; O -1.94 0.81 -2.70; O -2.67 -1.68 -2.91; O -4.13 -0.08 -1.50", "rates": {"25 °C": {"log10_prefactor_per_s": 11.7, "log10_rate_once_there_per_s": -26.6, "log10_rate_at_1_bar_per_s": -32.0, "its_range_over_the_methods": [-33.3, -29.6], "free_energy_of_reaction_eV": 1.29}, "400 °C": {"log10_prefactor_per_s": 11.6, "log10_rate_once_there_per_s": -5.4, "log10_rate_at_1_bar_per_s": -10.4, "its_range_over_the_methods": [-11.0, -9.4], "free_energy_of_reaction_eV": 1.76}, "900 °C": {"log10_prefactor_per_s": 11.4, "log10_rate_once_there_per_s": 1.7, "log10_rate_at_1_bar_per_s": -3.1, "its_range_over_the_methods": [-3.4, -2.5], "free_energy_of_reaction_eV": 2.38}}}}], "run_times": ["r²SCAN+rVV10 relaxation of the film alone, in VASP, 3 runs (112 atoms): 302 to 528 s each on 16 vCPUs (AMD EPYC).", "a search for the reaction's paths with the learned potential PET-MAD and D3(BJ), 3 runs (114 atoms): 2,135 to 4,074 s each on 8 vCPUs (AMD EPYC).", "r²SCAN+rVV10 search for the saddle and its two sides, in VASP, with the learned potential PET-MAD choosing the steps, 6 runs (114 atoms): 1,890 to 3,259 s each on 16 vCPUs (AMD EPYC).", "r²SCAN+rVV10 relaxation of the products, in VASP, with the learned potential PET-MAD choosing the steps, 6 runs (114 atoms): 149 to 320 s each on 16 vCPUs (AMD EPYC, Intel Xeon).", "single points in r²SCAN+rVV10, then rev-vdW-DF2, then r²SCAN, then PBE0-D3(BJ), in VASP, 21 runs (2 to 114 atoms): 162 to 2,379 s each on 16 vCPUs (AMD EPYC, Intel Xeon).", "r²SCAN+rVV10 vibrations of the reacting atoms, by finite differences, in VASP, 24 runs (112 to 114 atoms): 533 to 3,203 s each on 16 vCPUs (AMD EPYC, Intel Xeon).", "r²SCAN+rVV10 single points with no spin, opposed spins and as a triplet, in VASP, 12 runs (114 atoms): 503 to 1,580 s each on 16 vCPUs (AMD EPYC, Intel Xeon).", "r²SCAN+rVV10 relaxation of the film once the gas is taken out, in VASP, with the learned potential PET-MAD choosing the steps, 6 runs (112 atoms): 139 to 360 s each on 16 vCPUs (AMD EPYC, Intel Xeon).", "r²SCAN+rVV10 relaxation and vibrations of the free gas, in VASP (2 atoms): 198 s on 16 vCPUs (AMD EPYC)."]}